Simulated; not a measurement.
{"formula": "Cs3IO5", "space_group": "Cmcm", "property": "band gap", "method": {"name": "HSE06, without phonons or spin–orbit coupling, but for the values that name the coupling", "program": "dft", "known_error": "In our tests on 150 semiconductors to which it gave 1 to 4 eV, HSE06 missed the measured gap by 0.3 eV on average, and was up to about 1 eV too narrow in ionic ones."}, "notes": ["The change that spin–orbit coupling makes to the gap is from HSE06 made self-consistent with it."], "values": {"band_gap_eV": 3.98, "gap_type": "direct", "valence_top_at": "Γ", "conduction_bottom_at": "Γ", "least_direct_gap_eV": 3.98, "band_gap_with_spin_orbit_eV": 3.98, "least_direct_gap_with_spin_orbit_eV": 3.98}, "structure": {"cell": {"a": 9.696, "b": 8.817, "c": 9.321}, "sites": [["Cs", "4c", 0, 0.2008, 0.25], ["Cs", "8e", 0.2711, 0, 0], ["I", "4c", 0, 0.7415, 0.25], ["O", "4c", 0, 0.5339, 0.25], ["O", "8f", 0, 0.1685, 0.5722], ["O", "8g", 0.1921, 0.7481, 0.25]], "relaxed_in": "r²SCAN", "starting_structure": "a calculated one from the Materials Cloud three-dimensional crystals database, as copied in the data set Massive Atomic Diversity"}, "ground_state": {"method": "r²SCAN", "program": "dft", "energy_above_hull_meV_per_atom": 0, "band_gap_eV": 2.8, "band_gap_with_spin_orbit_eV": 2.81, "magnetic_order": "none"}, "run_times": {"this_property": ["HSE06 single point, 2 runs (18 atoms): 9 s (8 k-points) and 22 s (32 k-points) on 16 vCPUs (AMD EPYC).", "HSE06+SOC single point (18 atoms, 8 k-points): 47 s on 16 vCPUs (AMD EPYC).", "Together these used 21 vCPU-minutes."]}}